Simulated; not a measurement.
{"formula": "SmPtGe", "space_group": "Pnma", "property": "optical response and colour of a metal", "method": {"name": "r²SCAN", "program": "our DFT code", "known_error": "In our tests on 21 metals, its reflectance near 633 nm missed the measured one by 4 percentage points in the median, but by 19 to 28 in copper, TiN and AuAl₂, and in an earlier test by 38 in VN."}, "notes": ["The spectrum is that of independent particles, without local fields or spin–orbit coupling. The free electrons' damping isn't calculated, but taken as 0.1 eV. The transitions between bands are smeared by 0.1 eV, and their lifetimes, which would smooth peaks and dips, are left out.", "A reflectance is a flat surface's at normal incidence, and the colour is that of its mirror reflection in daylight. They and ε are means over polarisations. The film is free-standing and has that mean ε, and the sunlight is AM1.5G. The sphere is far smaller than the wavelength, and a value for a range is a mean over photon energy.", "The 4f electrons of Sm are held in the core, so every transition from or to them is missing.", "The lowest plasmon is taken as the first energy at which ε₁ rises through zero with an ε₂ under 2, or under 5 if that zero is sharp. The strongest peak of energy loss can lie far higher. Over 8 eV ε₁ often grazes zero, so the plasmon can be many eV wide, and another zero could have counted. Its energy hasn't been tested against measurement.", "The remaining notes are on the crystal's structure and ground state.", "Sm is calculated as trivalent, with its 4f electrons held in the core, so their moment and levels are left out. Its PAW file is pslibrary's, regenerated with an added f projector that was set by agreement with VASP.", "The ground state's values with spin–orbit coupling are our DFT code's without it, plus the changes that VASP finds in r²SCAN, since our DFT code can't add it with our PAW files that hold 4f electrons in the core."], "values": {"unscreened_plasma_energy_of_free_electrons_eV": 3.84, "least_unscreened_plasma_energy_over_polarisations_eV": 3.36, "polarisation_of_plasmon_and_onset": "along b", "lowest_plasmon_eV": 15.28, "interband_onset_eV": null, "reflectance_percent": {"450 nm": 40, "550 nm": 42, "633 nm": 48, "650 nm": 48}, "permittivity_at_633_nm": {"ε1": 0.71, "ε2": 15}, "interband_ε2": {"0.5 eV": 32, "0.75 eV": 25, "1 eV": 20, "1.25 eV": 19, "1.5 eV": 18, "2 eV": 14, "3 eV": 11, "5 eV": 11}, "colour_CIELAB": {"L*": 71, "a*": 3, "b*": 4, "C*": 5}, "sunlight_absorbed_by_an_opaque_piece_percent": 50, "daylight_through_a_10_nm_film_percent": 35, "width_of_hyperbolic_range_eV": 0.0, "absorption_of_a_small_sphere_in_water_um2_per_um3": {"400 to 700 nm": 16, "700 to 1350 nm": 7.1}, "mean_interband_ε2_from_800_to_2500_nm": 22}, "structure": {"cell": {"a": 7.199, "b": 4.402, "c": 7.633}, "sites": [["Sm", "4c", 0.0041, 0.25, 0.2046], ["Pt", "4c", 0.2962, 0.25, 0.9159], ["Ge", "4c", 0.189, 0.25, 0.5876]], "relaxed_in": "r²SCAN", "starting_structure": "a calculated one from the Materials Project"}, "ground_state": {"method": "r²SCAN", "program": "our DFT code", "energy_above_hull_meV_per_atom": 16, "magnetic_order_without_4f_moments": "none"}, "notes_on_the_results": {"notes": ["The free electrons' plasma energy is 3.84 eV (3.4 along a, 4.6 along b and 3.4 along c). The plasmon is given for light polarised along b, where the crystal conducts best. That polarisation's ε₁ first rises through zero at 1.60 eV, but with an ε₂ of 12 that is too damped to count as a plasmon. The lowest zero that is sharp, or has little loss, is the plasmon at 15.28 eV.", "For light polarised along b, the ε₂ of the transitions between bands is already over 1 at 0.3 eV, the lowest energy that is looked at, so no onset is given. A clear window, in which it stays under 1 just above the plasmon, is looked for only where the plasmon lies under 5 eV.", "At 633 nm, by axis, ε is −2.3 + 20i along a, −0.26 + 12i along b and 4.7 + 13i along c. Depending on the polarisation, it reflects 56% along a, 46% along b and 42% along c, a contrast of 14 points.", "The absorption of a small sphere of it in water has no strong, clear peak between 0.5 and 5 eV, but rises to 47 μm² per μm³ by 5 eV. The sphere's plasmon needs ε₁ near −3.5 and a small ε₂.", "From 0.82 eV to 1.60 eV, ε₁ is negative for one polarisation and positive for another, and that is the widest of several such stretches. But to count as hyperbolic it has to be larger in size than ε₂ in both, and no such range is 0.05 eV wide. Within that stretch it comes nearest at 1.00 eV, where ε is 7.9 + 15i along a, −10 + 26i along b and −12 + 24i along c.", "The remaining notes are on the crystal's structure and ground state.", "The crystal lies 16 meV per atom above another structure of this formula, one from the Materials Project in space group Pmmn."]}, "run_times": {"this_property": ["Our DFT code, r²SCAN single point with independent-particle optics (12 atoms, 240 k-points, 120-point k-mesh for the optics, 198 bands, k·p interpolation between the k-points): 3.1 min on 4 vCPUs (AMD EPYC)."]}}